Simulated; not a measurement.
{"series": "Responses to fields and strains: Fluorite oxides with 2 Al on cation sites, 1 Si on cation sites and 1 anion vacancy, in a cell of 32 formula units, stress-free", "what_changes": "the host", "about": "These values are gathered from the members' own records, and the series may have further members that aren't given here. A pair of members is compared in the methods that have both. The methods disagree on it if two put it in opposite orders, each by more than any stated margin, and it's otherwise too close to tell if one is within that margin. Signs are counted likewise. A percentage is null where the mean size is within the margin. Agreement between methods doesn't show that they're right.", "quantities": [{"quantity": "the polar phase's mean static permittivity", "methods_and_checks": ["DFT, for one domain at 0 K, from structures that the learned potential PET-MAD proposed. Each functional has its own relaxations. Against measurements, the static permittivity of stress-free cells in r²SCAN+rVV10 had errors of −31 to +145% (8 values) in HfO2 and its alloys and −11 to +27% (6 values) in ZrO2 and its alloys."], "members": [{"member": "Hf0.5Zr0.5O2", "note": "In r²SCAN+rVV10, r²SCAN and HSE06 the polar cell lies 25 to 28% of the way from the pure phase to the tetragonal phase, so its piezoelectric constants can be far from an undistorted one's.", "r²SCAN+rVV10": 28.2, "r²SCAN": 28.5, "PBEsol": 30.0, "LDA": 28.3, "HSE06": 27.4}, {"member": "HfO2", "note": "In HSE06 the polar cell lies 26% of the way from the pure phase to the tetragonal phase, so its piezoelectric constants can be far from an undistorted one's.", "r²SCAN+rVV10": 26.0, "r²SCAN": 26.4, "PBEsol": 27.2, "LDA": 26.1, "HSE06": 25.4}, {"member": "ZrO2", "note": "In every method the polar cell lies 28 to 33% of the way from the pure phase to the tetragonal phase, so its piezoelectric constants can be far from an undistorted one's.", "r²SCAN+rVV10": 30.6, "r²SCAN": 30.8, "PBEsol": 31.9, "LDA": 31.5, "HSE06": 29.3}], "agreement": {"margin": 0.3, "all methods": {"on_each_member's_sign": {"agree": 3, "disagree": 0}, "on_each_pair's_order": {"agree": 3, "disagree": 0}}, "r²SCAN against r²SCAN+rVV10": {"on_each_member's_sign": {"agree": 3, "disagree": 0}, "on_each_pair's_order": {"agree": 3, "disagree": 0}, "mean_difference": 0.3, "mean_absolute_difference_as_percent_of_the_mean_size": 1.1, "mean_absolute_difference_in_changes_between_members_as_percent_of_their_mean_size": 4.3}, "PBEsol against r²SCAN+rVV10": {"on_each_member's_sign": {"agree": 3, "disagree": 0}, "on_each_pair's_order": {"agree": 3, "disagree": 0}, "mean_difference": 1.43, "mean_absolute_difference_as_percent_of_the_mean_size": 5.1, "mean_absolute_difference_in_changes_between_members_as_percent_of_their_mean_size": 13.0}, "LDA against r²SCAN+rVV10": {"on_each_member's_sign": {"agree": 3, "disagree": 0}, "on_each_pair's_order": {"agree": 3, "disagree": 0}, "mean_difference": 0.367, "mean_absolute_difference_as_percent_of_the_mean_size": 1.3, "mean_absolute_difference_in_changes_between_members_as_percent_of_their_mean_size": 17.4}, "HSE06 against r²SCAN+rVV10": {"on_each_member's_sign": {"agree": 3, "disagree": 0}, "on_each_pair's_order": {"agree": 3, "disagree": 0}, "mean_difference": -0.9, "mean_absolute_difference_as_percent_of_the_mean_size": 3.2, "mean_absolute_difference_in_changes_between_members_as_percent_of_their_mean_size": 15.2}}}, {"quantity": "the polar phase's e33, in C/m²", "methods_and_checks": ["DFT, for one domain at 0 K, from structures that the learned potential PET-MAD proposed. Each functional has its own relaxations. Signs are for an axis along the polarisation, as counted from the fluorite structure. This quantity wasn't checked against measurements in HfO2 or ZrO2."], "members": [{"member": "Hf0.5Zr0.5O2", "note": "In r²SCAN+rVV10, r²SCAN and HSE06 the polar cell lies 25 to 28% of the way from the pure phase to the tetragonal phase, so its piezoelectric constants can be far from an undistorted one's.", "r²SCAN+rVV10": -1.64, "r²SCAN": -1.59, "PBEsol": -1.57, "LDA": -1.46, "HSE06": -1.67}, {"member": "HfO2", "note": "In HSE06 the polar cell lies 26% of the way from the pure phase to the tetragonal phase, so its piezoelectric constants can be far from an undistorted one's.", "r²SCAN+rVV10": -1.66, "r²SCAN": -1.62, "PBEsol": -1.43, "LDA": -1.36, "HSE06": -1.7}, {"member": "ZrO2", "note": "In every method the polar cell lies 28 to 33% of the way from the pure phase to the tetragonal phase, so its piezoelectric constants can be far from an undistorted one's.", "r²SCAN+rVV10": -1.4, "r²SCAN": -1.21, "PBEsol": -1.4, "LDA": -1.68, "HSE06": -1.24}], "agreement": {"margin": 0.015, "all methods": {"on_each_member's_sign": {"agree": 3, "disagree": 0}, "on_each_pair's_order": {"agree": 0, "disagree": 3}}, "r²SCAN against r²SCAN+rVV10": {"on_each_member's_sign": {"agree": 3, "disagree": 0}, "on_each_pair's_order": {"agree": 3, "disagree": 0}, "mean_difference": 0.0933, "mean_absolute_difference_as_percent_of_the_mean_size": 6.0, "mean_absolute_difference_in_changes_between_members_as_percent_of_their_mean_size": 57.7}, "PBEsol against r²SCAN+rVV10": {"on_each_member's_sign": {"agree": 3, "disagree": 0}, "on_each_pair's_order": {"agree": 2, "disagree": 1}, "mean_difference": 0.1, "mean_absolute_difference_as_percent_of_the_mean_size": 6.4, "mean_absolute_difference_in_changes_between_members_as_percent_of_their_mean_size": 88.5}, "LDA against r²SCAN+rVV10": {"on_each_member's_sign": {"agree": 3, "disagree": 0}, "on_each_pair's_order": {"agree": 0, "disagree": 3}, "mean_difference": 0.0667, "mean_absolute_difference_as_percent_of_the_mean_size": 16.2, "mean_absolute_difference_in_changes_between_members_as_percent_of_their_mean_size": 223.1}, "HSE06 against r²SCAN+rVV10": {"on_each_member's_sign": {"agree": 3, "disagree": 0}, "on_each_pair's_order": {"agree": 3, "disagree": 0}, "mean_difference": 0.03, "mean_absolute_difference_as_percent_of_the_mean_size": 4.9, "mean_absolute_difference_in_changes_between_members_as_percent_of_their_mean_size": 76.9}}}, {"quantity": "the polar phase's d33 with its plane clamped, in pm/V", "methods_and_checks": ["DFT, for one domain at 0 K, from structures that the learned potential PET-MAD proposed. Each functional has its own relaxations. Signs are for an axis along the polarisation, as counted from the fluorite structure. This quantity wasn't checked against measurements in HfO2 or ZrO2."], "members": [{"member": "Hf0.5Zr0.5O2", "note": "In r²SCAN+rVV10, r²SCAN and HSE06 the polar cell lies 25 to 28% of the way from the pure phase to the tetragonal phase, so its piezoelectric constants can be far from an undistorted one's. The polar phase's softest strain has a modulus of 30 GPa in r²SCAN+rVV10, 29 GPa in r²SCAN, 20 GPa in PBEsol, 34 GPa in LDA and 23 GPa in HSE06, so the constants d that involve it are uncertain.", "r²SCAN+rVV10": -4.53, "r²SCAN": -4.0, "PBEsol": -5.26, "LDA": -4.13, "HSE06": -4.1}, {"member": "HfO2", "note": "In HSE06 the polar cell lies 26% of the way from the pure phase to the tetragonal phase, so its piezoelectric constants can be far from an undistorted one's. The polar phase's softest strain has a modulus of 19 GPa in r²SCAN+rVV10, 17 GPa in r²SCAN, 21 GPa in PBEsol, 32 GPa in LDA and 14 GPa in HSE06, so the constants d that involve it are uncertain.", "r²SCAN+rVV10": -6.04, "r²SCAN": -4.6, "PBEsol": -4.54, "LDA": -3.93, "HSE06": -4.25}, {"member": "ZrO2", "note": "In every method the polar cell lies 28 to 33% of the way from the pure phase to the tetragonal phase, so its piezoelectric constants can be far from an undistorted one's.", "r²SCAN+rVV10": -3.66, "r²SCAN": -2.96, "PBEsol": -4.38, "LDA": -5.47, "HSE06": -2.92}], "agreement": {"margin": 0.05, "all methods": {"on_each_member's_sign": {"agree": 3, "disagree": 0}, "on_each_pair's_order": {"agree": 0, "disagree": 3}}, "r²SCAN against r²SCAN+rVV10": {"on_each_member's_sign": {"agree": 3, "disagree": 0}, "on_each_pair's_order": {"agree": 3, "disagree": 0}, "mean_difference": 0.89, "mean_absolute_difference_as_percent_of_the_mean_size": 18.8, "mean_absolute_difference_in_changes_between_members_as_percent_of_their_mean_size": 38.2}, "PBEsol against r²SCAN+rVV10": {"on_each_member's_sign": {"agree": 3, "disagree": 0}, "on_each_pair's_order": {"agree": 2, "disagree": 1}, "mean_difference": 0.0167, "mean_absolute_difference_as_percent_of_the_mean_size": 20.7, "mean_absolute_difference_in_changes_between_members_as_percent_of_their_mean_size": 93.7}, "LDA against r²SCAN+rVV10": {"on_each_member's_sign": {"agree": 3, "disagree": 0}, "on_each_pair's_order": {"agree": 0, "disagree": 3}, "mean_difference": 0.233, "mean_absolute_difference_as_percent_of_the_mean_size": 30.4, "mean_absolute_difference_in_changes_between_members_as_percent_of_their_mean_size": 164.7}, "HSE06 against r²SCAN+rVV10": {"on_each_member's_sign": {"agree": 3, "disagree": 0}, "on_each_pair's_order": {"agree": 3, "disagree": 0}, "mean_difference": 0.987, "mean_absolute_difference_as_percent_of_the_mean_size": 20.8, "mean_absolute_difference_in_changes_between_members_as_percent_of_their_mean_size": 57.1}}}, {"quantity": "the tetragonal phase's mean static permittivity", "methods_and_checks": ["DFT, for one domain at 0 K, from structures that the learned potential PET-MAD proposed. Each functional has its own relaxations. Against measurements, the static permittivity of stress-free cells in r²SCAN+rVV10 had errors of −31 to +145% (8 values) in HfO2 and its alloys and −11 to +27% (6 values) in ZrO2 and its alloys."], "members": [{"member": "Hf0.5Zr0.5O2", "note": "In every method the tetragonal cell has distorted with the cell's own period, and only 35 to 43% of the Hf and Zr that could have eight bonds keep them. That can halve its permittivity.", "r²SCAN+rVV10": 30.6, "r²SCAN": 31.4, "PBEsol": 33.0, "LDA": 29.7, "HSE06": 31.7}, {"member": "HfO2", "note": "In every method the tetragonal cell has distorted with the cell's own period, and only 35 to 39% of the Hf and Zr that could have eight bonds keep them. That can halve its permittivity.", "r²SCAN+rVV10": 28.5, "r²SCAN": 29.4, "PBEsol": 30.8, "LDA": 27.6, "HSE06": 28.8}, {"member": "ZrO2", "note": "In r²SCAN+rVV10, r²SCAN and HSE06 the tetragonal cell has distorted with the cell's own period, and only 59 to 79% of the Hf and Zr that could have eight bonds keep them. That can halve its permittivity. In r²SCAN+rVV10 the tetragonal cell would deform if it were wholly free, so its permittivity is only that of a held cell. The other methods weren't tested for that.", "PBEsol": 36.8, "LDA": 33.8, "HSE06": 36.7}]}, {"quantity": "the monoclinic phase's mean static permittivity", "methods_and_checks": ["DFT, for one domain at 0 K, from structures that the learned potential PET-MAD proposed. Each functional has its own relaxations. Against measurements, the static permittivity of stress-free cells in r²SCAN+rVV10 had errors of −31 to +145% (8 values) in HfO2 and its alloys and −11 to +27% (6 values) in ZrO2 and its alloys."], "members": [{"member": "Hf0.5Zr0.5O2", "r²SCAN+rVV10": 17.9, "r²SCAN": 18.2, "PBEsol": 19.3, "LDA": 18.0, "HSE06": 17.6}, {"member": "HfO2", "r²SCAN+rVV10": 16.9, "r²SCAN": 17.2, "PBEsol": 18.8, "LDA": 17.0, "HSE06": 16.7}, {"member": "ZrO2", "note": "In r²SCAN+rVV10 the monoclinic cell lies 28% of the way from the pure phase to the tetragonal phase, so its permittivity can be far from an undistorted one's.", "r²SCAN+rVV10": 19.0, "r²SCAN": 19.2, "PBEsol": 19.6, "LDA": 18.7, "HSE06": 18.5}], "agreement": {"margin": 0.2, "all methods": {"on_each_member's_sign": {"agree": 3, "disagree": 0}, "on_each_pair's_order": {"agree": 3, "disagree": 0}}, "r²SCAN against r²SCAN+rVV10": {"on_each_member's_sign": {"agree": 3, "disagree": 0}, "on_each_pair's_order": {"agree": 3, "disagree": 0}, "mean_difference": 0.267, "mean_absolute_difference_as_percent_of_the_mean_size": 1.5, "mean_absolute_difference_in_changes_between_members_as_percent_of_their_mean_size": 4.8}, "PBEsol against r²SCAN+rVV10": {"on_each_member's_sign": {"agree": 3, "disagree": 0}, "on_each_pair's_order": {"agree": 3, "disagree": 0}, "mean_difference": 1.3, "mean_absolute_difference_as_percent_of_the_mean_size": 7.2, "mean_absolute_difference_in_changes_between_members_as_percent_of_their_mean_size": 61.9}, "LDA against r²SCAN+rVV10": {"on_each_member's_sign": {"agree": 3, "disagree": 0}, "on_each_pair's_order": {"agree": 3, "disagree": 0}, "mean_difference": -0.0333, "mean_absolute_difference_as_percent_of_the_mean_size": 0.9, "mean_absolute_difference_in_changes_between_members_as_percent_of_their_mean_size": 19.0}, "HSE06 against r²SCAN+rVV10": {"on_each_member's_sign": {"agree": 3, "disagree": 0}, "on_each_pair's_order": {"agree": 3, "disagree": 0}, "mean_difference": -0.333, "mean_absolute_difference_as_percent_of_the_mean_size": 1.9, "mean_absolute_difference_in_changes_between_members_as_percent_of_their_mean_size": 14.3}}}]}